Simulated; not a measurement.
{"formula": "Mg2ZrPd9", "space_group": "P4/mmm", "property": "optical response and colour of a metal", "method": {"name": "r²SCAN", "program": "dft", "known_error": "In our tests on 21 metals, its reflectance near 633 nm missed the measured one by 4 percentage points in the median, but by 19 to 28 in copper, TiN and AuAl₂, and in an earlier test by 38 in VN."}, "notes": ["The spectrum is that of independent particles, without local fields or spin–orbit coupling. The free electrons' damping isn't calculated, but taken as 0.1 eV. The transitions between bands are smeared by 0.1 eV, and their lifetimes, which would smooth peaks and dips, are left out.", "A reflectance is a flat surface's at normal incidence, and the colour is that of its mirror reflection in daylight. They and ε are means over polarisations. The film is free-standing and has that mean ε, and the sunlight is AM1.5G. The sphere is far smaller than the wavelength, and a value for a range is a mean over photon energy.", "The lowest plasmon is taken as the first energy at which ε₁ rises through zero with an ε₂ under 2, or under 5 if that zero is sharp. The strongest peak of energy loss can lie far higher. Over 8 eV ε₁ often grazes zero, so the plasmon can be many eV wide, and another zero could have counted. Its energy hasn't been tested against measurement."], "values": {"unscreened_plasma_energy_of_free_electrons_eV": 4.38, "least_unscreened_plasma_energy_over_polarisations_eV": 3.47, "polarisation_of_plasmon_and_onset": "across c", "lowest_plasmon_eV": 8.41, "interband_onset_eV": null, "reflectance_percent": {"450 nm": 63, "550 nm": 66, "633 nm": 57, "650 nm": 55}, "permittivity_at_633_nm": {"ε1": 12, "ε2": 32}, "interband_ε2": {"0.5 eV": 64, "0.75 eV": 30, "1 eV": 20, "1.25 eV": 16, "1.5 eV": 16, "2 eV": 34, "3 eV": 11, "5 eV": 6.3}, "colour_CIELAB": {"L*": 84, "a*": -6, "b*": 1, "C*": 6}, "sunlight_absorbed_by_an_opaque_piece_percent": 40, "daylight_through_a_10_nm_film_percent": 13, "width_of_hyperbolic_range_eV": 0.0, "absorption_of_a_small_sphere_in_water_um2_per_um3": {"400 to 700 nm": 13, "700 to 1350 nm": 6.4}, "mean_interband_ε2_from_800_to_2500_nm": 25}, "structure": {"cell": {"a": 3.964, "c": 11.834}, "sites": [["Mg", "2g", 0, 0, 0.3376], ["Zr", "1a", 0, 0, 0], ["Pd", "1c", 0.5, 0.5, 0], ["Pd", "2e", 0, 0.5, 0.5], ["Pd", "2h", 0.5, 0.5, 0.3329], ["Pd", "4i", 0, 0.5, 0.1678]], "relaxed_in": "r²SCAN", "starting_structure": "a calculated one from the Alexandria database"}, "ground_state": {"method": "r²SCAN", "program": "dft", "energy_above_hull_meV_per_atom": 13, "magnetic_order": "none"}, "notes_on_the_results": {"notes": ["The free electrons' plasma energy is 4.38 eV (4.8 across c and 3.5 along c). The plasmon is given for light polarised across c, where the crystal conducts best. That polarisation's ε₁ first rises through zero at 1.31 eV, but with an ε₂ of 17 that is too damped to count as a plasmon. The lowest zero that is sharp, or has little loss, is the plasmon at 8.41 eV.", "Up to 8 eV, the mean ε₂ of the transitions between bands has a local peak of 37 at 2.1 eV. For light polarised across c, the ε₂ of the transitions between bands is already over 1 at 0.3 eV, the lowest energy that is looked at, so no onset is given. A clear window, in which it stays under 1 just above the plasmon, is looked for only where the plasmon lies under 5 eV.", "At 633 nm, depending on the polarisation, it reflects 56% across c and 59% along c, a contrast of 3 points.", "Between 0.5 and 5 eV, a small sphere of it in water absorbs with its most prominent peak at 1.31 eV, where its cross-section for each volume is 8.2 μm² per μm³ and ε is 0.08 + 16i. By 5 eV that cross-section has risen further, to 84. The sphere's plasmon needs ε₁ near −3.5 and a small ε₂.", "From 2.10 eV to 2.19 eV, ε₁ is negative for one polarisation and positive for another. But to count as hyperbolic it has to be larger in size than ε₂ in both, and no such range is 0.05 eV wide. Within that stretch it comes nearest at 2.13 eV, where ε is 3.4 + 33i across c and −4.6 + 43i along c."]}, "run_times": {"this_property": ["r²SCAN single point with independent-particle optics (12 atoms, 324 k-points, 162-point k-mesh for the optics, 206 bands, k·p interpolation between the k-points): 3.2 min on 4 vCPUs (AMD EPYC)."]}}